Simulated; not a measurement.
{"formula": "ZrNb2Ru", "space_group": "Immm", "property": "Mössbauer parameters", "of": {"nucleus": "99Ru"}, "method": {"name": "r²SCAN", "program": "dft", "known_error": "In our tests its isomer shifts missed 11 measured ones by 0.06 mm/s on average, of a range of 1.9."}, "notes": ["The parameters are for atoms at rest. Velocities are for the γ ray of 89.4 keV. The coupling is eQVzz, for the excited level's tabulated quadrupole moment Q of +231 mb (Stone, IAEA, INDC(NDS)-0833, 2021).", "The isomer shift is against Ru metal, from the density at the nucleus by a straight line that is fitted to the measured shifts of 11 sites. Four of those are complex ions, which we calculated in salts of our own choice. We haven't compared this nucleus's calculated couplings with measured ones."], "values": {"sites": {"Ru": {"isomer_shift_mm_per_s": 0.0, "quadrupole_coupling_mm_per_s": -0.38, "Vzz_1e21_V_per_m2": -4.87, "asymmetry": 0.73, "Vzz_axis": "along c"}}}, "structure": {"cell": {"a": 3.257, "b": 4.51, "c": 9.679}, "sites": [["Zr", "2a", 0, 0, 0], ["Nb", "4j", 0.5, 0, 0.2612], ["Ru", "2c", 0.5, 0.5, 0]], "relaxed_in": "r²SCAN", "starting_structure": "a calculated one from the Alexandria database"}, "ground_state": {"method": "r²SCAN", "program": "dft", "energy_above_hull_meV_per_atom": 56, "magnetic_order": "none"}, "notes_on_the_results": {"notes": ["By Löwdin's projections, Ru's d orbitals hold 7.34 electrons, and dxy + dx²−y² − (dxz + dyz)/2 − dz² is +0.06, with z along the axis of Vzz. These counts move charge from anions to cations, so they compare only between sites with like neighbours, and to about 0.03 electron. A positive imbalance makes Vzz more positive, but uneven p orbitals, which aren't counted, often outweigh it."]}, "run_times": {"this_property": ["r²SCAN single point with electric field gradients, 2 runs (4 atoms): 13 s (6,000 k-points) and 26 s (14,580 k-points) on 16 vCPUs (AMD EPYC).", "r²SCAN single point (4 atoms, 3,000 k-points): 31 s on 4 vCPUs (AMD EPYC).", "Together these used 12 vCPU-minutes."]}}